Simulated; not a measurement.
{"formula": "Sc8SiTe3", "space_group": "Pm", "property": "relaxed structure and formation energy", "method": {"name": "r²SCAN", "program": "dft", "known_error": "On compounds other than oxides and halides in our tests, it missed measured formation enthalpies by 0.06 eV per atom and volumes by 1.6% on average. Its competing phases and elements may have used any of our builds. Put on one zero, their energies agreed within 0.13 meV per atom in nine of ten, but about one magnetic run in fifty ended in another state."}, "notes": ["A learned potential took the relaxation's first steps, and DFT finished it. No distortion of lower symmetry was looked for, except any that an order of spins or orbitals brings, so the crystal may be unstable against one.", "The values with spin–orbit coupling rest on a further run, with no atom moved and the spins started along c. All the others leave it out.", "The hull is built from a list of measured and predicted phases of these elements, in the same method. Most of those were relaxed by a learned potential and then loosely by DFT, which in a few left the potential's cell as it was.", "In our tests the cohesive energies of 22 transition metals missed by 0.4 eV per atom on average, and a compound carries its elements' errors in proportion.", "The states at the Fermi level are averaged over about 0.1 eV.", "A label such as Sc1 counts that element's sites, in the structure's order.", "The formation energy is relative to hcp Sc (ferromagnetic in r²SCAN, unlike the real metal; the moments lower that metal by about 40 meV per Sc atom), diamond Si and trigonal Te.", "Our list of phases has no other structure of this formula, so none was compared."], "caution": "Some of these results are doubtful; see the notes after them.", "values": {"formation_energy_eV_per_atom": -0.887, "energy_above_hull_meV_per_atom": 0, "cohesive_energy_eV_per_atom": 4.53, "band_gap_eV": 0.0, "states_at_fermi_level_per_eV_per_atom": 0.57, "unenhanced_sommerfeld_coefficient_mJ_per_K2_per_mol_of_atoms": 1.34, "density_g_per_cm3": 4.62, "volume_Å3_per_atom": 23.06, "magnetic_order": "antiferromagnetic", "kind_of_order_is_decided_in_this_method": false, "net_moment_μB_per_formula_unit": 0.0, "formation_energy_with_spin_orbit_eV_per_atom": -0.881, "band_gap_with_spin_orbit_eV": 0.0, "states_at_fermi_level_with_spin_orbit_per_eV_per_atom": 0.57, "dimensions_of_bonding": 3, "is_polar": true, "nearest_neighbours_Å": {"Sc–Si": 2.74, "Sc–Te": 2.84}, "neighbours": {"Sc1, Sc2 and Sc18": "4 Te at 2.95 to 3.10 Å, 1 Si at 3.07 to 3.11 Å and 4 Sc at 3.15 to 3.31 Å", "Sc3, Sc12 and Sc17": "1 Te at 2.92 to 2.94 Å, 10 Sc at 3.01 to 3.60 Å and 1 Si at 3.03 to 3.05 Å", "Sc4": "5 Te (1 at 2.84, 2 at 2.89 and 2 at 2.92 Å) and 3 Sc (2 at 3.34 and 1 at 3.45 Å)", "Sc5, Sc10, Sc15 and Sc22": "4 Te at 2.97 to 3.01 Å and 5 Sc at 3.20 to 3.41 Å", "Sc6": "1 Si at 2.90 Å, 4 Te (2 at 2.93 and 2 at 2.95 Å) and 7 Sc at 3.39 to 3.72 Å", "Sc7, Sc13 and Sc24": "2 Si at 2.82 to 2.84 Å, 1 Te at 2.93 to 2.95 Å and 9 Sc at 3.01 to 3.60 Å", "Sc8": "3 Te (1 at 2.92 and 2 at 2.98 Å) and 8 Sc at 3.09 to 3.49 Å", "Sc9 and Sc23": "3 Si at 2.79 to 3.02 Å, 2 Te at 3.01 to 3.02 Å and 8 Sc at 3.32 to 3.65 Å", "Sc11, Sc14, Sc16 and Sc21": "2 Si at 2.74 to 2.79 Å, 3 Te at 2.87 to 3.04 Å and 6 Sc at 3.20 to 3.65 Å", "Sc19": "5 Te at 2.93 to 3.28 Å and 4 Sc (2 at 3.25 and 2 at 3.34 Å)", "Sc20": "2 Te at 2.94 and 3.15 Å and 10 Sc at 3.02 to 3.66 Å", "Si1, Si2 and Si3": "9 Sc at 2.74 to 3.11 Å", "Te1, Te4, Te7 and Te8": "7 Sc at 2.84 to 3.02 Å", "Te2, Te3 and Te9": "8 Sc at 2.92 to 3.10 Å", "Te5": "8 Sc at 2.92 to 3.13 Å", "Te6": "9 Sc at 2.89 to 3.28 Å"}, "shortest_distances_of_other_pairs_Å": {"Si–Si": 3.98}, "lowest_mixture_of_other_formulas": [{"formula": "Sc6SiTe2", "space_group": "Pnma", "share_of_atoms": 0.75, "formation_energy_eV_per_atom": -0.873, "structure_is_by_analogy": true}, {"formula": "Sc2Te", "space_group": "Pnma", "share_of_atoms": 0.25, "formation_energy_eV_per_atom": -0.924, "structure_is_from": "the Materials Project"}], "energy_above_that_mixture_meV_per_atom": -1}, "structure": {"cell": {"a": 10.639, "b": 3.975, "c": 19.633, "beta": 90.15}, "sites": [["Sc", "1a", 0, 0, 0], ["Sc", "1a", 0, 0, 0.4975], ["Sc", "1a", 0.142, 0, 0.2681], ["Sc", "1a", 0.2821, 0, 0.6104], ["Sc", "1a", 0.3213, 0, 0.4089], ["Sc", "1a", 0.361, 0, 0.8078], ["Sc", "1a", 0.4214, 0, 0.1669], ["Sc", "1a", 0.5906, 0, 0.6655], ["Sc", "1a", 0.6323, 0, 0.295], ["Sc", "1a", 0.6832, 0, 0.913], ["Sc", "1a", 0.7105, 0, 0.1208], ["Sc", "1a", 0.8586, 0, 0.7687], ["Sc", "1b", 0.0777, 0.5, 0.3778], ["Sc", "1b", 0.1238, 0.5, 0.7527], ["Sc", "1b", 0.1805, 0.5, 0.1358], ["Sc", "1b", 0.2096, 0.5, 0.9274], ["Sc", "1b", 0.3594, 0.5, 0.2768], ["Sc", "1b", 0.5009, 0.5, 0.0501], ["Sc", "1b", 0.5021, 0.5, 0.5436], ["Sc", "1b", 0.6462, 0.5, 0.782], ["Sc", "1b", 0.7906, 0.5, 0.4253], ["Sc", "1b", 0.8194, 0.5, 0.636], ["Sc", "1b", 0.8687, 0.5, 0.2504], ["Sc", "1b", 0.9191, 0.5, 0.8817], ["Si", "1a", 0.101, 0, 0.8517], ["Si", "1a", 0.8974, 0, 0.349], ["Si", "1b", 0.6025, 0.5, 0.1965], ["Te", "1a", 0.0256, 0, 0.6494], ["Te", "1a", 0.2833, 0, 0.0364], ["Te", "1a", 0.7187, 0, 0.5341], ["Te", "1a", 0.975, 0, 0.1498], ["Te", "1b", 0.2158, 0.5, 0.5074], ["Te", "1b", 0.3921, 0.5, 0.6993], ["Te", "1b", 0.4767, 0.5, 0.9], ["Te", "1b", 0.5267, 0.5, 0.3952], ["Te", "1b", 0.7841, 0.5, 0.0126]], "relaxed_in": "r²SCAN", "before_relaxation": {"source": "a guess, made by putting other elements into another crystal's structure, and relaxing or resizing it with learned potentials", "space_group": "Pm", "cell": {"a": 10.652, "b": 3.94, "c": 19.788, "beta": 90.3}, "sites": [["Sc", "1a", 0, 0, 0], ["Sc", "1a", 0.0023, 0, 0.4991], ["Sc", "1a", 0.1395, 0, 0.2685], ["Sc", "1a", 0.2866, 0, 0.6103], ["Sc", "1a", 0.3199, 0, 0.4096], ["Sc", "1a", 0.3552, 0, 0.8116], ["Sc", "1a", 0.4233, 0, 0.1676], ["Sc", "1a", 0.5888, 0, 0.6652], ["Sc", "1a", 0.6311, 0, 0.2968], ["Sc", "1a", 0.6815, 0, 0.9146], ["Sc", "1a", 0.7097, 0, 0.1221], ["Sc", "1a", 0.8598, 0, 0.769], ["Sc", "1b", 0.0761, 0.5, 0.3798], ["Sc", "1b", 0.12, 0.5, 0.7561], ["Sc", "1b", 0.1818, 0.5, 0.1359], ["Sc", "1b", 0.2072, 0.5, 0.929], ["Sc", "1b", 0.3614, 0.5, 0.2782], ["Sc", "1b", 0.5008, 0.5, 0.0512], ["Sc", "1b", 0.5046, 0.5, 0.5457], ["Sc", "1b", 0.643, 0.5, 0.7831], ["Sc", "1b", 0.7927, 0.5, 0.4261], ["Sc", "1b", 0.8211, 0.5, 0.6361], ["Sc", "1b", 0.8701, 0.5, 0.2496], ["Sc", "1b", 0.9181, 0.5, 0.8827], ["Si", "1a", 0.0963, 0, 0.8535], ["Si", "1a", 0.897, 0, 0.3478], ["Si", "1b", 0.6028, 0.5, 0.1985], ["Te", "1a", 0.0291, 0, 0.6505], ["Te", "1a", 0.2821, 0, 0.0373], ["Te", "1a", 0.7231, 0, 0.5347], ["Te", "1a", 0.9758, 0, 0.1492], ["Te", "1b", 0.2198, 0.5, 0.5083], ["Te", "1b", 0.3906, 0.5, 0.7031], ["Te", "1b", 0.4756, 0.5, 0.9025], ["Te", "1b", 0.5273, 0.5, 0.3973], ["Te", "1b", 0.7822, 0.5, 0.014]]}}, "notes_on_the_results": {"notes": ["Through its 1 to 5 Te, each Sc shares a face with 0 to 1 Sc, edges with 0 to 9 Sc, and corners with 6 to 18 Sc (Sc–Te–Sc 60 to 149°). That count leaves out Si.", "The relaxed crystal is itself among the listed phases, one built by analogy with a form of Sc₈CuTe₃.", "The magnetic order is undecided, since the lowest states are too close to rank with confidence. Only some starts reach its moments, and DFT often gives such a metal moments that the real one lacks, so this one's may not be real.", "Any gap is under 0.05 eV, as the valence and conduction bands touch or nearly do."]}, "run_times": {"relaxation_and_ground_state": ["The learned potential PET-MAD, first guess at the structure, which DFT may not use (36 atoms): 18 s on 4 vCPUs (AMD EPYC).", "r²SCAN single point, 18 runs: from 34 s (36 atoms, 56 k-points, light settings) to 38 min (72 atoms, 30 k-points, spin-polarised, light settings) on 16 vCPUs, summing to 2.1 h.", "r²SCAN relaxation, 2 runs (36 atoms, 48 k-points, spin-polarised, 8 steps): 9.8 to 10 min each on 16 vCPUs (AMD EPYC).", "r²SCAN single point with band energies (72 atoms, 60 k-points, bands at 106 k-points, spin-polarised): 44 min on 16 vCPUs (AMD EPYC).", "r²SCAN single point with density of states (72 atoms, 15 k-points, 120-point k-mesh for the density of states, spin-polarised): 15 min on 16 vCPUs (AMD EPYC).", "r²SCAN+SOC single point with density of states (72 atoms, 15 k-points, 120-point k-mesh for the density of states): 52 min on 32 vCPUs (AMD EPYC).", "Together these used 82 vCPU-hours."]}}